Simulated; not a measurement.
{"formula": "KNaGdTaO5", "space_group": "P4/nmm", "property": "magnetic ground state among collinear orders", "method": {"name": "r²SCAN", "program": "dft", "known_error": "On compounds whose moments are Gd's in our tests, it told rightly whether a magnet has a net moment or is an antiferromagnet in 74 of 88, and gave a net moment to 14 of the 68 antiferromagnets. Its competing phases and elements may have used one too. Put on one zero, their energies agreed within 0.13 meV per atom in nine of ten, but about one magnetic run in fifty ended in another state."}, "notes": ["The moments are spins alone, and a site's is that within a sphere whose radius is about 0.4 of its atom's shortest bond.", "The values with spin–orbit coupling rest on a further run, with no atom moved and the spins started along c. All the others leave it out.", "In a wide-gap oxide of Ti, V, Nb, Ta, Mo or W, the gap in r²SCAN is typically 0 to 15% below the measured edge of absorption, by our tests."], "caution": "Some of these results are doubtful; see the notes after them.", "values": {"magnetic_order": "ferromagnetic", "kind_of_order_is_decided_in_this_method": false, "net_moment_μB_per_formula_unit": 7.0, "magnetisation_T": 0.62, "site_moments_μB": {"Gd": 6.9}, "with_spin_orbit": {"sizes_of_spin_moments_μB": {"Gd": 6.87}, "net_spin_moment_μB_per_formula_unit": 6.97}, "without_it_on_the_same_k_points": {"sizes_of_spin_moments_μB": {"Gd": 6.9}, "net_spin_moment_μB_per_formula_unit": 7.0}, "list_of_orders": [{"order": "spins opposed in half of the Gd–Gd pairs at 4.01 Å, all at 5.67 Å and all at 8.21 Å", "energy_meV_per_magnetic_atom": -0.1}, {"order": "spins opposed in half of the Gd–Gd pairs at 4.01 Å, all at 5.67 Å and none at 8.21 Å", "energy_meV_per_magnetic_atom": -0.1}, {"order": "spins opposed in half of the Gd–Gd pairs at 4.01 Å, half at 5.67 Å and all at 8.21 Å", "energy_meV_per_magnetic_atom": 0.0}, {"order": "spins opposed in half of the Gd–Gd pairs at 4.01 Å, half at 5.67 Å and none at 8.21 Å", "energy_meV_per_magnetic_atom": 0.0}, {"order": "parallel spins", "energy_meV_per_magnetic_atom": 0}, {"order": "spins opposed in all of the Gd–Gd pairs at 4.01 Å, none at 5.67 Å and none at 8.21 Å", "energy_meV_per_magnetic_atom": 0.1}]}, "structure": {"origin_choice": 2, "cell": {"a": 5.666, "c": 8.215}, "sites": [["K", "2a", 0.75, 0.25, 0], ["Na", "2c", 0.25, 0.25, 0.2413], ["Gd", "2b", 0.75, 0.25, 0.5], ["Ta", "2c", 0.25, 0.25, 0.7394], ["O", "2c", 0.25, 0.25, 0.9641], ["O", "8j", 0.018, 0.018, 0.6677]], "relaxed_in": "r²SCAN", "starting_structure": "a calculated one from the Materials Project"}, "ground_state": {"method": "r²SCAN", "program": "dft", "energy_above_hull_meV_per_atom": 0}, "notes_on_the_results": {"notes": ["By their coarse meshes of k-points, the list's energies can be several meV off.", "The lowest orders that were compared lie within 1 meV per magnetic atom of each other, so in this method the crystal would order only below about 10 K, if at all, unless other pairs of spins couple more strongly.", "The magnetic order is undecided, since the lowest states are too close to rank with confidence. One of them has opposed spins and no net moment, and the values are for another.", "No state is clearly lower than this one, of those found from eight collinear starts. The list's distances and energies, per Gd, are from rougher runs with fewer k-points, on the structure relaxed from parallel spins. With the full k-points, and relaxed only where that promised a gain, the best other state lies 0.1 meV per Gd lower. That is so slight that parallel spins are shown by convention. The gap depends on the order: in r²SCAN and on the same k-points, another state, with opposed spins and no net moment, has a gap that is 0.31 eV wider. The list leaves out further states, from 0.0 up."]}}